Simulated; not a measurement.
{"subject": "Segregation of S in place of Co to the coincidence interface of Si-terminated CoSi2(111) with N-terminated wurtzite AlN(000-1)", "series": ["Guests in place of Co at the coincidence interface of Si-terminated CoSi2(111) with N-terminated wurtzite AlN(000-1), in which the guest changes", "S in place of Co at the interfaces of CoSi2 (fluorite), in which the other material or the faces that meet changes"], "method": "Plane-wave PAW r²SCAN, at a cutoff of 510 eV, with no spin–orbit coupling, zero-point energy or entropy. The periodic cell has 212 sites and one guest for every 1.10 nm² of the interface, 11.3 Å from its images. Its size is fixed, and its second interface, whose atoms are held, is 12.4 Å away across the CoSi2. The learned potential PET-MAD proposed forms at the interface from 51 starts. r²SCAN relaxed 7 of those forms, mostly the likeliest to be lowest. The perfect crystal, in a cell of 96 sites, was searched likewise. Throughout, the perfect crystal included, the guest replaces one Co atom. It may prefer another sort of site, which isn't compared here. A guest beside a vacancy wasn't tried, and a large one may lie lower there. Nor was it tried on the sites of the AlN or inside that, where it may lie lower. Relaxations ran to 0.015 eV/Å, looser than the program's default, on 4 k-points with a Gaussian smearing of 0.25 eV. Each energy is a single point on 25 k-points, at a smearing of 0.15 eV, with a search for lower electronic states, extrapolated to no smearing. In those the program solves a few k-points and interpolates to the rest, which isn't its default, and the search's trials take a coarser mesh. The other cells' meshes are about as dense. The other methods are such single points on r²SCAN's lowest structures, scaled to their own volume of CoSi2: PBEsol (480 eV, lengths × 0.9993) and RPBE (480 eV, lengths × 1.0144). Neighbours are an element's atoms up to 1.25 times as far as its nearest. A segregation energy is a form's energy less that of the guest's lowest form in the perfect crystal, so a negative one means that the interface binds it. The perfect crystal's lowest form was also relaxed in r²SCAN in a cell of 324 sites. That changes its lowest energy by -0.10 eV in r²SCAN, and the segregation energies count from there. PBEsol and RPBE take r²SCAN's change. Whether the guest would dissolve or precipitate isn't tested.", "known_errors": "In our tests on 6 cases at interfaces, twice the area moved the lowest segregation energy by 0.04 eV on average (8% of the mean size, and at most 0.11 eV), and the change in the work of separation by 0.07 eV on average (8% of the mean size, and at most 0.18 eV). Harder searches on other potentials found a form over 0.05 eV lower, in the bulk or at the interface, in none of 20 random cases, and on the faces in 4 of 20. None of those tests had a compound wire or SiO2. ", "lab_check": "Too few measurements could be compared to pass or fail our segregation energies at interfaces. Against the only one, a loosely measured enthalpy at Al's interface with Al₂O₃, r²SCAN bound the guest too weakly, by 57% of the measured size.", "clean_interface": {"method": "r²SCAN", "surface_cells_of_wire_and_partner": [9, 13], "angle_between_their_shortest_lattice_vectors_deg": 13.9, "wire_strain_percent": 0, "partner_principal_strains_percent": [0.7, 0.7], "wire_thickness_A": 12.4, "partner_thickness_A": 10.2, "wire_atoms_in_a_full_layer": 27, "wire_atoms_added_at_the_interface": 0, "wires_outer_layers": [{"atoms": 27, "spacing_from_the_partners_first_layer_A": 2.49}], "pairs_across_the_interface": {"Co-Al": {"shortest_A": 2.85, "within_2.96_A": {"pairs_per_nm2": 0.9, "mean_A": 2.85}}, "Co-N": {"shortest_A": 2.1, "within_2.36_A": {"pairs_per_nm2": 2.7, "mean_A": 2.16}}, "Si-Al": {"shortest_A": 2.71, "within_2.78_A": {"pairs_per_nm2": 5.4, "mean_A": 2.74}}, "Si-N": {"shortest_A": 1.81, "within_2.18_A": {"pairs_per_nm2": 9.1, "mean_A": 1.85}}}, "a_layer_of_the_wire": "It has 3 planes, over which its values are means. The outermost plane is 1.77 Å from the partner's first layer.", "work_of_separation_J_m2": 3.28, "work_of_adhesion_against_a_perfect_face_J_m2": 3.28, "work_of_parting_one_layer_within_the_wire_J_m2": 2.78, "found_by": "learned potentials' searches over translations and the number of the wire's formula units, with the lowest forms relaxed in r²SCAN. The orientation and termination were chosen, and the interface was kept sharp."}, "in_the_perfect_crystal": [{"form": "in place of Co", "r²SCAN": {"site_without_the_guest": {"neighbours": "8 Si at a mean 2.30 Å", "Voronoi_volume_A3": 10.6}, "guest_to_neighbours_A": {"Si": [2.51, 2.51, 2.51, 2.51, 2.51, 2.51, 2.51, 2.51]}, "guest_Voronoi_volume_A3": 13.7, "largest_move_of_the_host_A": 0.21, "guest_Bader_charge_e": -1.42}}], "at_the_interface": [{"form": "in place of Co, 1.4 Å from the plane", "such_places_per_nm2": 0.91, "r²SCAN": {"site_without_the_guest": {"neighbours": "1 N at a mean 2.10 Å and 7 Si at a mean 2.49 Å", "Voronoi_volume_A3": 12.3}, "guest_off_that_site_A": 1.47, "guest_to_neighbours_A": {"Si": [2.16, 2.26], "Co": [2.27], "Al": [2.88], "N": [2.94, 3.02, 3.14]}, "guest_Voronoi_volume_A3": 15.5, "largest_move_of_the_host_A": 1.01, "guest_Bader_charge_e": -1.29, "segregation_energy_eV": -0.7}}, {"form": "in place of Co, 1.3 Å from the plane", "such_places_per_nm2": 0.91, "r²SCAN": {"site_without_the_guest": {"neighbours": "1 N at a mean 2.18 Å, 7 Si at a mean 2.41 Å and 3 Al at a mean 3.20 Å", "Voronoi_volume_A3": 11.3}, "guest_off_that_site_A": 0.63, "guest_to_neighbours_A": {"Si": [2.23, 2.28, 2.34, 2.42], "N": [2.8, 3.03, 3.22], "Al": [2.89]}, "guest_Voronoi_volume_A3": 14.9, "largest_move_of_the_host_A": 0.55, "guest_Bader_charge_e": -1.53, "segregation_energy_eV": -0.67}}, {"form": "in place of Co, 1.3 Å from the plane", "such_places_per_nm2": 0.91, "r²SCAN": {"site_without_the_guest": {"neighbours": "1 N at a mean 2.19 Å, 7 Si at a mean 2.49 Å and 3 Al at a mean 3.24 Å", "Voronoi_volume_A3": 12.5}, "guest_off_that_site_A": 0.87, "guest_to_neighbours_A": {"Si": [2.19, 2.21, 2.3], "N": [2.79, 3.33, 3.43]}, "guest_Voronoi_volume_A3": 16.5, "largest_move_of_the_host_A": 0.56, "guest_Bader_charge_e": -1.48, "segregation_energy_eV": -0.57}}, {"form": "off its site, 2.8 Å from the plane, with one Co site (the roomiest) left empty 1.7 Å away", "such_places_per_nm2": 0.91, "r²SCAN": {"site_without_the_guest": {"neighbours": "7 Si at a mean 2.34 Å and 4 Co at a mean 3.34 Å", "Voronoi_volume_A3": 12.7}, "guest_off_that_site_A": 1.66, "guest_to_neighbours_A": {"Co": [2.15, 2.23], "Si": [2.18, 2.31, 2.51]}, "guest_Voronoi_volume_A3": 15.0, "largest_move_of_the_host_A": 0.54, "guest_Bader_charge_e": -1.18, "segregation_energy_eV": -0.5}}, {"form": "in place of Co, 1.6 Å from the plane", "such_places_per_nm2": 0.91, "r²SCAN": {"site_without_the_guest": {"neighbours": "7 Si at a mean 2.28 Å", "Voronoi_volume_A3": 11.5}, "guest_off_that_site_A": 0.65, "guest_to_neighbours_A": {"Si": [2.25, 2.3, 2.32, 2.42, 2.54, 2.67], "Al": [2.96], "N": [2.98, 3.01, 3.17]}, "guest_Voronoi_volume_A3": 13.8, "largest_move_of_the_host_A": 0.51, "guest_Bader_charge_e": -1.57, "segregation_energy_eV": 0.02}}, {"form": "in place of Co, 1.5 Å from the plane", "such_places_per_nm2": 0.91, "r²SCAN": {"site_without_the_guest": {"neighbours": "7 Si at a mean 2.28 Å and 7 Co at a mean 3.61 Å", "Voronoi_volume_A3": 11.7}, "guest_off_that_site_A": 0.74, "guest_to_neighbours_A": {"Si": [2.15, 2.24, 2.36, 2.67], "N": [2.85, 2.97, 3.22], "Al": [2.85]}, "guest_Voronoi_volume_A3": 15.1, "largest_move_of_the_host_A": 0.59, "guest_Bader_charge_e": -1.56, "segregation_energy_eV": 0.19}}, {"form": "in place of Co, 1.6 Å from the plane (the tightest site)", "such_places_per_nm2": 0.91, "r²SCAN": {"site_without_the_guest": {"neighbours": "7 Si at a mean 2.25 Å and 2 Co at a mean 3.28 Å", "Voronoi_volume_A3": 11.1}, "guest_off_that_site_A": 0.64, "guest_to_neighbours_A": {"Si": [2.27, 2.27, 2.28, 2.47, 2.66, 2.73, 2.77], "N": [2.92, 3.01, 3.2], "Al": [2.95]}, "guest_Voronoi_volume_A3": 13.8, "largest_move_of_the_host_A": 0.71, "guest_Bader_charge_e": -1.61, "segregation_energy_eV": 0.67}}], "lowest_form": {"segregation_energy_eV": {"r²SCAN": -0.7, "PBEsol": -0.32, "RPBE": -0.73}, "agreement": "The methods agree on the sign. In r²SCAN, PBEsol and RPBE the interface binds the guest. They span 0.41 eV, or 56% of the largest."}, "cohesion": {"method": "The cell is parted between its two materials by 13 Å of vacuum, with a dipole correction, and relaxed. The change in the work of separation is the guest's energy on the faces less that in its lowest form at the interface (Rice and Wang's measure), so a positive one strengthens it and a negative one embrittles it. This is ideal brittle parting, with no plasticity, and it matters only as far as the guest gathers there. r²SCAN relaxed 4 of the potential's forms on the faces. The two materials stay joined at the cell's second interface.", "lab_check": "This sort missed its lab check, of the sign of a guest's effect on adhesion. With the guest in the lowest form that counted on either face, r²SCAN (in some cases r²SCAN+rVV10) had the right sign in 12 of 13 cases where it lowers a measured adhesion, and in 6 of 11 where it raises one (3 of 11 before we found values on oxides' faces unsound, and stopped counting them). With the guest kept on the wire's face those were 9 of 13 and 9 of 11. Most of the measurements are loose, and a bare face can be far more reactive than a real one.", "doubts": ["Some of these results are doubtful; see the notes after them."], "with_the_guest_on_the_face_of_the_wire": {"form": "1.1 Å beyond the outermost plane of the face of CoSi2, with one Co site left empty 1.8 Å away", "r²SCAN": {"site_without_the_guest": {"neighbours": "7 Si at a mean 2.29 Å"}, "guest_off_that_site_A": 1.8, "guest_to_neighbours_A": {"Si": [2.35, 2.35, 2.35]}, "largest_move_of_the_host_A": 0.14, "guest_Bader_charge_e": -1.18, "change_in_work_function_eV": -0.07, "segregation_energy_eV": -2.26}, "change_in_work_of_separation_eV_per_guest": {"r²SCAN": -1.56, "PBEsol": -1.75, "RPBE": -1.43}, "at_this_coverage": {"r²SCAN": {"J_m2": -0.23, "percent_of_the_clean_work": -6.9}}, "agreement": "The methods agree on the sign. In r²SCAN, PBEsol and RPBE it lowers the work of this parting, which may not be the easiest. They span 0.32 eV, or 18% of the largest."}, "with_the_guest_on_the_face_of_the_other_material": "No form there counted, so there's no value, though that parting may be the easier one.", "notes_on_the_results": {"doubts": ["In r²SCAN, PBEsol and RPBE, on the faces, the cell without the guest is magnetic, and the guest can change its moments.", "The clean CoSi2 parts more easily within itself, so this isn't where the joint would break, and its own atoms may also gain by staying on the other face."]}}, "structure": {"about": "The lowest form at the interface, relaxed in r²SCAN, in Å, from the guest outwards. The interface is normal to z.", "cell": [[11.276, 0.0, 0.0], [-5.638, 9.765, 0.0], [-1.147, 0.171, 22.609]], "atoms": "S 0.00 0.00 0.00; Si 1.43 1.13 -1.16; Si -0.43 2.18 0.42; Co 2.19 -0.46 0.39; Si 0.86 -2.54 0.61; Si -0.70 -0.33 -2.64; Al 0.05 0.38 2.85; N -1.29 -0.79 2.53; Si -2.83 0.13 -0.89; N 1.81 -0.07 2.42; N -0.41 2.19 2.22; Si -0.88 -3.05 -0.87; Co -2.35 2.39 -0.67; Co 1.12 0.77 -3.32; Si 2.57 -2.31 -1.01; Co 1.32 3.34 -0.60; Si 2.87 2.28 0.54; N 0.91 -2.95 2.33; Si 2.97 -0.29 -2.53; Al -0.92 -2.53 2.87; Si -3.57 -1.61 0.52; Al 2.27 -1.75 2.92; Co -0.86 -2.46 -3.16; Co -2.59 0.72 -3.11; Al -2.96 -0.25 2.90; Si -0.78 3.94 -1.33; Si 1.07 2.99 -2.85; Si -4.12 1.49 0.44; Al -2.18 2.68 2.76; Al 3.05 1.12 3.03; Si 1.09 -1.39 -4.10; N -3.60 1.48 2.22; Al 0.94 3.40 2.78; Si 4.44 0.52 0.67; Co 1.35 -4.27 -0.67; N 2.71 2.83 2.28; Si 1.02 -3.52 -2.75; Si -0.76 1.80 -4.15; Si 4.23 -1.83 0.54; N 0.08 0.46 4.77; Co -3.04 -3.75 -0.17; Si -2.58 2.96 -2.87; N -2.13 -3.83 2.32; N -4.17 -1.56 2.27; Co 2.96 -2.46 -3.22; Si -2.68 -1.40 -4.12; Si -2.79 -3.52 -2.50; Si -2.59 4.44 0.36; N 4.06 -2.25 2.31; Co -5.22 -0.41 -0.49; Si -4.55 -0.36 -2.64; N 4.77 0.68 2.44; Si 3.02 1.88 -4.08; Co -0.77 4.03 -3.59; Al -1.25 -0.80 5.26; N -0.81 -2.59 4.78; Si -4.31 3.30 -1.22; N 2.25 -1.83 4.80; N -2.58 4.47 2.20; N -3.03 -0.27 4.79; Al 1.35 -4.72 2.85; Al 1.78 -0.08 5.39; Co 4.32 -3.72 -0.65; Al -0.38 2.19 5.31; Si 1.10 0.79 -5.62; N -2.13 2.69 4.67; Al -3.80 -3.34 2.83; Co 4.85 0.76 -3.11; N 0.93 3.43 4.68; N 3.09 1.18 4.87; Co 3.00 4.09 -3.24; Si -0.81 -2.45 -5.57; Al 5.37 -1.04 2.92; Si -2.66 0.77 -5.57; Al 0.92 -3.06 5.35; Si -0.81 -4.61 -4.14; Al -5.26 2.03 2.90; Si -4.53 1.83 -4.05; Si 4.83 -1.36 -4.10; Al -3.44 1.47 5.34; Al 4.40 -4.05 2.79; Co 1.08 -1.39 -6.36; Co -6.19 2.29 -0.48; Al 2.65 2.94 5.37; Si 4.85 -3.62 -2.86; Co -0.79 1.85 -6.39; Si 2.96 -2.44 -5.60; Al -2.12 -3.82 5.30; N 1.36 -4.81 4.73; Si 2.95 -4.60 -4.19; Co -4.52 4.09 -3.31; Si 6.34 -2.62 -1.14; N -3.87 -3.31 4.74; Al -4.27 -1.56 5.35; Al 3.97 -2.33 5.35; Si -5.70 4.18 0.49; Co -2.66 -1.37 -6.44; Si -0.77 4.08 -5.81; N -5.63 3.84 2.26; N 5.28 -1.06 4.79; Si -0.78 -0.30 -7.18; Co 2.98 1.89 -6.34; Al 4.83 0.69 5.38; N -5.18 1.98 4.77; N -1.25 -0.80 7.20; Al -2.55 4.44 5.30; Si 4.84 0.80 -5.51; N 1.79 -0.08 7.28; Si -6.40 2.94 -2.68; N -0.37 2.19 7.21; Si 2.97 4.06 -5.62; N 4.38 -4.08 4.69; Si 6.17 -4.57 0.42; Si 2.96 -0.27 -7.14; Si 1.10 2.96 -7.16; Al 0.05 0.42 7.83; Co 6.71 -2.49 -3.39; N 0.93 -3.07 7.24; Co -0.81 -4.60 -6.44; N 6.12 -4.58 2.23; Co -4.55 1.87 -6.30; Si 1.08 -3.53 -7.19; Co 4.83 -1.34 -6.36; N -3.42 1.45 7.23; Si -2.68 2.97 -7.09; Al -0.82 -2.55 7.78; N 2.67 2.93 7.25; Si -4.56 4.08 -5.64; Al -2.98 -0.33 7.79; Al 2.23 -1.83 7.85; N -2.10 -3.82 7.19; Co 2.96 -4.59 -6.42; Si -2.65 -3.51 -7.22; Si -4.56 -0.27 -7.15; Al -2.10 2.67 7.80; Al 3.09 1.17 7.86; N -4.29 -1.58 7.22; Al 0.93 3.43 7.81; N 3.96 -2.35 7.24; Al -5.60 3.73 5.35; N 4.83 0.67 7.27; Si 1.10 -1.35 -8.61; N -2.54 4.43 7.20; Si -7.80 4.03 -1.00; Si -0.79 1.88 -8.62; Al -7.38 4.24 2.86; Si 6.72 -2.44 -5.67; Si -2.66 -1.35 -8.73; Si 6.78 -4.62 -4.22; Al -3.85 -3.34 7.71; Si 2.93 1.89 -8.58; Al 1.37 -4.81 7.80; Al 6.12 -4.59 5.28; Si 4.85 -3.50 -7.19; Al 5.26 -1.10 7.82; Al -5.16 1.94 7.82; Co -0.73 -0.30 -9.56; N -7.34 4.17 4.75; N 0.06 0.42 9.75; Al 4.42 -4.10 7.79; N -5.58 3.70 7.24; Si -0.82 -4.61 -8.74; Si -4.58 1.92 -8.59; Si 4.84 -1.30 -8.61; Co 2.96 -0.26 -9.52; Co 1.07 2.98 -9.50; Si -6.43 2.97 -7.14; N -0.83 -2.55 9.69; Si 1.11 0.83 -9.98; N -3.03 -0.36 9.69; Co -2.68 2.99 -9.35; N 2.24 -1.85 9.75; Co 1.10 -3.51 -9.53; Si 2.97 -4.58 -8.65; N -2.09 2.64 9.69; N 3.11 1.17 9.76; N 0.97 3.42 9.70; Si -2.66 0.84 -9.95; Si -0.76 -2.43 -10.07; Co 6.77 -4.60 -6.51; Al -1.30 -0.78 10.36; N 6.13 -4.61 7.16; Co -4.56 -0.23 -9.50; Al -0.35 2.22 10.34; Al 1.80 -0.09 10.47; Si 2.95 -2.40 -9.99; Si -0.83 4.09 -9.95; Al 0.87 -3.10 10.34; N -3.84 -3.35 9.55; Co -2.68 -3.51 -9.95; Al -3.42 1.41 10.25; N 5.25 -1.13 9.71; Si 4.83 0.81 -9.97; Al 2.74 2.95 10.36; Al -2.16 -3.78 10.27; N -5.17 1.94 9.70; Si 2.95 4.03 -10.05; Co 4.84 -3.43 -9.55; Al -4.29 -1.67 10.27; Al 3.96 -2.43 10.37; N 4.46 -4.14 9.68; Al -2.51 4.40 10.26; Al -7.32 4.21 7.81; Si -4.56 4.05 -9.95; N -4.24 4.94 9.69; Co -6.51 2.95 -9.48; Si 6.73 -4.57 -8.76; Al -6.39 0.62 10.34; Al -5.56 3.70 10.26; Si 6.70 -2.38 -10.06; N -7.30 4.24 9.70; Al 6.22 -4.58 10.28"}, "run_times": ["relaxations with the learned potential PET-MAD, which propose the guest's sites, 3 runs (96 to 212 atoms): 84 to 713 s each on 16 vCPUs (AMD EPYC).", "r²SCAN relaxation, 18 runs (96 to 212 atoms): 70 to 1,452 s each on 8 vCPUs (AMD EPYC, Intel Xeon).", "r²SCAN single point, with a search for lower electronic states, in the DFT code, 4 runs (96 atoms): 340 to 477 s each on 8 vCPUs (AMD EPYC).", "PBEsol stresses of the perfect crystal, for its lattice, in the DFT code (3 atoms): 6 s on 16 vCPUs (AMD EPYC).", "PBEsol single point, with a search for lower electronic states, in the DFT code, 2 runs (96 atoms): 275 to 312 s each on 8 vCPUs (AMD EPYC).", "RPBE stresses of the perfect crystal, for its lattice, in the DFT code (3 atoms): 6 s on 16 vCPUs (AMD EPYC).", "RPBE single point, with a search for lower electronic states, in the DFT code, 2 runs (96 atoms): 225 to 302 s each on 8 vCPUs (AMD EPYC).", "r²SCAN single point, with a search for lower electronic states, in the DFT code, 7 runs (212 atoms): 1,014 to 7,800 s each on 16 vCPUs (AMD EPYC, Intel Xeon, Intel Xeon Platinum 8259CL).", "r²SCAN single point, with a search for lower electronic states, in the DFT code, in which at least one calculation stopped for want of memory (212 atoms): 1,157 s on 16 vCPUs (AMD EPYC).", "r²SCAN single point, with a search for lower electronic states, in the DFT code (212 atoms): 1,032 s on 32 vCPUs (Intel Xeon).", "PBEsol single point, with a search for lower electronic states, in the DFT code, 3 runs (212 atoms): 26 to 84 s each on one H100.", "PBEsol single point, with a search for lower electronic states, in the DFT code (212 atoms): 445 s on 16 vCPUs (AMD EPYC).", "RPBE single point, with a search for lower electronic states, in the DFT code, 3 runs (212 atoms): 25 to 88 s each on one H100.", "RPBE single point, with a search for lower electronic states, in the DFT code, 2 runs (212 atoms): 35 to 84 s each on one H200.", "r²SCAN relaxation (212 atoms): 1,210 s on 16 vCPUs (AMD EPYC).", "r²SCAN relaxation, 6 runs (212 to 324 atoms): 15 to 79 s each on one H100.", "r²SCAN single point, with a search for lower electronic states, in the DFT code (212 atoms): 40 s on one H200.", "r²SCAN single point, with a search for lower electronic states, in the DFT code, 4 runs (212 to 324 atoms): 81 to 141 s each on one H100.", "PBEsol single point, with a search for lower electronic states, in the DFT code (212 atoms): 91 s on one H200."]}